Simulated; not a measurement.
{"formula": "Ba2InPaO6", "space_group": "Fm-3m", "property": "refractive index and optical absorption", "method": {"name": "r²SCAN with spin–orbit coupling, by independent particles, with the shift that would give HSE06's gap without the coupling, and without excitons, local fields or phonons", "program": "dft", "known_error": "In our tests it missed 15 measured gaps of compounds of Tl, Pb or Bi by 0.4 eV on average, mostly too low, and eight refractive indices were 4% too high."}, "notes": ["Each transition is smeared by 0.1 eV, which limits how well an onset is placed.", "r²SCAN misplaces the f levels of Pa, so the transitions from or to them are unreliable.", "The remaining notes are on the crystal's structure and ground state.", "Few compounds of Pa have been made, so a missing competing phase is likelier than usual.", "Where empty 5f levels set the gap, that in r²SCAN can be far narrower than a hybrid functional's, and we haven't tested it against measurement.", "With spin–orbit coupling a gap in r²SCAN is usually too narrow, so it needn't be nearer the real one than the gap without."], "values": {"refractive_index_at_long_wavelengths": 1.95, "electronic_permittivity": 3.79, "refractive_index_at_589_nm": 1.98, "abbe_number": 45, "onset_of_direct_absorption_at_1_per_μm_eV": 5.59, "onset_above_band_gap_eV": 0.7, "onset_of_direct_absorption_at_10_per_μm_eV": 6.34, "direct_absorption_at_589_nm_per_μm": 0, "efficiency_of_an_ideal_solar_cell_0.5_μm_thick_by_direct_absorption_percent": 0.0}, "structure": {"cell": {"a": 8.638}, "sites": [["Ba", "8c", 0.25, 0.25, 0.25], ["In", "4a", 0, 0, 0], ["Pa", "4b", 0.5, 0.5, 0.5], ["O", "24e", 0.2499, 0, 0]], "relaxed_in": "r²SCAN", "starting_structure": "a calculated one from the Alexandria database"}, "ground_state": {"method": "r²SCAN", "program": "dft", "energy_above_hull_meV_per_atom": 0, "magnetic_order": "none"}, "notes_on_the_results": {"notes": ["Every transition is moved up by 1.56 eV, which without the coupling would make the least direct gap 5.23 eV, as in HSE06. The coupling narrows r²SCAN's least direct gap by 0.33 eV, to 3.34 eV, which the shift makes 4.91 eV. It narrows r²SCAN's band gap by 0.33 eV, and the same change turns the 5.23 eV in HSE06 into 4.90 eV.", "Direct absorption that is under 1 per μm, but can still matter in a thick piece, begins at the least direct gap of 4.91 eV.", "Up to 12 eV, the mean ε₂, smoothed by 0.1 eV, has a peak of 7.4 at 8.6 eV.", "Without the coupling, by the same functional and shift, absorption would reach 1 per μm at 5.99 eV, which is 0.76 eV above its band gap of 5.23 eV; the index at 589 nm would be 1.98; the Abbe number would be 45.1; a film's efficiency would be 0.0%."]}, "run_times": {"this_property": ["HSE06 single point with band energies (10 atoms, 3×3×3 k-mesh, bands at 5 k-points): 26 s on 16 vCPUs (AMD EPYC).", "r²SCAN+SOC single point with band energies (10 atoms, 4×4×4 k-mesh, with a search for the band edges over many further k-points): 6 s on 16 vCPUs (AMD EPYC).", "r²SCAN+SOC single point with independent-particle optics (10 atoms, 5×5×5 k-mesh, 30×30×30 k-mesh for the optics, 112 empty bands): 61 min on 16 vCPUs (AMD EPYC).", "r²SCAN single point with independent-particle optics (10 atoms, 5×5×5 k-mesh, 30×30×30 k-mesh for the optics, 97 bands): 55 s on 16 vCPUs (AMD EPYC).", "r²SCAN single point with independent-particle optics (10 atoms, 5×5×5 k-mesh, 97 bands, k·p interpolation between the k-points): 23 s on 4 vCPUs (Intel Xeon).", "Together these used 17 vCPU-hours."]}}